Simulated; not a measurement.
{"formula": "FeAsS", "space_group": "P2_1/c", "property": "lattice thermal conductivity", "of": {"temperature_K": 300}, "method": {"name": "the phonons' Boltzmann equation with three-phonon, four-phonon and isotope scattering, and wave-like tunnelling between branches, on forces from r²SCAN", "program": "The DFT code, phono3py 4.13 and FourPhonon 1.3, with our own scripts for the force constants", "known_error": "In our test of r²SCAN near 300 K on 44 crystals that are bonded in three dimensions, it lay typically 13% above single crystals' measured values and 50% above polycrystals', and one in ten was off by a factor of 2."}, "notes": ["The crystal is taken as perfectly ordered, and any mixing of its elements on one kind of site, as in a solid solution, would usually lower the conductivity, and greatly if their masses differ widely.", "The conductivity is a mean over directions, for the perfect lattice as it is at 0 K, whether or not that survives to this temperature.", "The force constants were fitted to the forces in 118 randomly displaced supercells, with Born charges found by perturbation theory with r²SCAN.", "The strongest bonds set the cubic forces' share, which says little of a loosely held atom.", "The carriers' medians are weighted by the heat that each mode carries, and that of the free path needn't be the product of the other two. These medians follow whichever modes still carry the heat, so more scattering can raise them.", "Branches are counted from the lowest at each wavevector.", "The phonons' mesh has 729 wavevectors, and a listed mode's share of the heat is that of all its equivalent wavevectors together. The modes nearest Γ also stand for the longer waves that the mesh misses, so their shares, and those of the lowest frequencies, depend on the mesh.", "The grains' walls are taken to scatter every phonon. The values by axis within one grain have the bulk crystal's tunnelling.", "Wavevectors q are in the reciprocal axes of the conventional cell."], "structure": {"cell": {"a": 5.697, "b": 5.643, "c": 5.714, "beta": 111.72}, "sites": [["Fe", "4e", 0.2126, 0.0087, 0.2038], ["As", "4e", 0.3527, 0.6304, 0.1288], ["S", "4e", 0.1523, 0.1304, 0.8225]], "relaxed_in": "r²SCAN", "starting_structure": "a measured one from the Crystallography Open Database"}, "values": {"conductivity_W_per_m_K": 30, "conductivity_by_axis_W_per_m_K": {"a": 31, "b": 30, "c": 31}, "principal_conductivities_W_per_m_K": [29, 30, 32], "isotopically_pure_conductivity_W_per_m_K": 31, "conductivity_in_100_nm_grains_W_per_m_K": 15, "conductivity_by_axis_within_one_100_nm_grain_W_per_m_K": {"a": 15, "b": 16, "c": 15}, "frequency_below_which_heat_is_carried_in_100_nm_grains_cm-1": {"50%": 132, "90%": 250}, "percent_of_heat_by_the_lowest_three_branches_in_100_nm_grains": 65, "lattice_thermal_diffusivity_mm2_per_s": 12, "isochoric_heat_capacity_MJ_per_m3_K": 2.48, "heat_carriers": {"median_free_path_nm": 89, "median_speed_km_per_s": 4.0, "median_lifetime_ps": 21, "percent_of_heat_capacity_that_carries_half_the_heat": 1.7}, "frequency_below_which_heat_is_carried_cm-1": {"50%": 106, "90%": 192}, "percent_of_heat_by_frequency_cm-1": {"0 to 50": 17, "50 to 100": 29, "100 to 150": 34, "150 to 200": 11, "200 to 250": 4, "250 to 300": 4, "over 300": 2}, "percent_of_heat_by_branch": {"1": 32, "2": 21, "3": 26, "4": 4, "5": 3, "6": 1, "7 to 36": 12}, "modes_that_carry_the_most_heat": [{"branch": 3, "at": "q = (1/9, 0, −1/9)", "equivalent_wavevectors": 2, "frequency_cm-1": 55, "speed_km_per_s": 6.8, "lifetime_ps": 100, "percent_of_heat": 2.0}, {"branch": 3, "at": "q = (0, 0, 1/9)", "equivalent_wavevectors": 2, "frequency_cm-1": 51, "speed_km_per_s": 7.2, "lifetime_ps": 77, "percent_of_heat": 1.6}, {"branch": 3, "at": "q = (0, 1/9, 0)", "equivalent_wavevectors": 2, "frequency_cm-1": 50, "speed_km_per_s": 7.5, "lifetime_ps": 71, "percent_of_heat": 1.6}, {"branch": 1, "at": "q = (0, 0, 1/9)", "equivalent_wavevectors": 2, "frequency_cm-1": 28, "speed_km_per_s": 4.2, "lifetime_ps": 220, "percent_of_heat": 1.6}, {"branch": 1, "at": "q = (1/9, 0, 0)", "equivalent_wavevectors": 2, "frequency_cm-1": 28, "speed_km_per_s": 4.0, "lifetime_ps": 240, "percent_of_heat": 1.5}, {"branch": 3, "at": "q = (1/9, 0, 0)", "equivalent_wavevectors": 2, "frequency_cm-1": 51, "speed_km_per_s": 7.2, "lifetime_ps": 68, "percent_of_heat": 1.4}, {"branch": 1, "at": "q = (0, 1/9, 0)", "equivalent_wavevectors": 2, "frequency_cm-1": 26, "speed_km_per_s": 4.0, "lifetime_ps": 200, "percent_of_heat": 1.3}, {"branch": 1, "at": "q = (1/9, 1/9, 0)", "equivalent_wavevectors": 4, "frequency_cm-1": 41, "speed_km_per_s": 4.3, "lifetime_ps": 94, "percent_of_heat": 1.2}], "heat_capacity_weighted_anharmonic_linewidth_percent_of_frequency": 0.25, "cubic_forces_at_classical_thermal_displacements_percent_of_harmonic": 11, "four_phonon_percent_of_heat_carrying_phonons_scattering": 2, "tunnelling_percent_of_conductivity": 0}, "ground_state": {"method": "r²SCAN", "program": "dft", "energy_above_hull_meV_per_atom": 5, "magnetic_order": "none"}, "notes_on_the_results": {"notes": ["The direction of the lowest principal value lies 32° from the normal to b and c.", "The conductivity would be 3% higher without four-phonon scattering, and 1% lower in the relaxation-time approximation.", "Our own correction for the longest sound waves, which phono3py's mesh samples poorly, gives 11% of the conductivity.", "By the fitted force constants, the lowest optical mode at Γ is 148 cm⁻¹, with 79% of its kinetic energy on As and 11% on S; and the lowest mode of the waves that double the cell, at q = (1/2, 0, 0), is 104 cm⁻¹, moving the atoms mostly along c, with 45% of its kinetic energy on As, 32% on Fe and 23% on S.", "A separate calculation of its harmonic spectrum, by frozen waves, found no imaginary mode at its own wavevectors.", "The remaining notes are on the crystal's structure and ground state.", "At its size, the gap in r²SCAN is typically 20 to 40% too narrow, by our tests, and can be under half the real one."]}, "run_times": {"this_property": ["Drawing of randomly displaced supercells: 1 s on 4 vCPUs (AMD EPYC).", "r²SCAN single point, 82 runs: from 9 s (60 atoms, 6 k-points) to 55 s (60 atoms, 12 k-points) on 16 vCPUs (AMD EPYC), summing to 27 min.", "r²SCAN single point, 40 runs: from 27 s (36 atoms, 9 k-points) to 52 s (48 atoms, 2×2×2 k-mesh) on 4 vCPUs (AMD EPYC), summing to 26 min.", "r²SCAN DFPT permittivity and Born charges with their ground state (12 atoms, 150 k-points, further k-points of its own for the field's response): 33 s on 16 vCPUs (AMD EPYC).", "phono3py and FourPhonon, phonon Boltzmann transport with three-phonon scattering and randomly sampled four-phonon processes, after a fit of force constants to given forces (12 atoms, 729 three-phonon q-points): 7.4 min on 16 vCPUs (Intel Xeon).", "Together these used 11 vCPU-hours."]}}